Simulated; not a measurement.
{"formula": "BaMg2P2", "space_group": "P-3m1", "property": "quasiparticle band gap", "method": {"name": "G₀W₀ from r²SCAN, without phonons or spin–orbit coupling, but for the values that name the coupling", "program": "dft", "known_error": "In our tests on 44 semiconductors without heavy atoms, none an oxide, G₀W₀ from r²SCAN missed the measured band gap by 0.15 eV on average, and was more often too wide."}, "notes": ["For the gap with spin–orbit coupling, each band edge is moved as the coupling moves it in r²SCAN.", "The DFT code gives the quasiparticle levels, and our own scripts extrapolate them in plane waves and k-points and interpolate them onto a denser mesh of k-points."], "structure": {"cell": {"a": 4.354, "c": 7.581}, "sites": [["Ba", "1a", 0, 0, 0], ["Mg", "2d", "1/3", "2/3", 0.3772], ["P", "2d", "1/3", "2/3", 0.7231]], "relaxed_in": "r²SCAN+rVV10", "starting_structure": "a calculated one from the Materials Project"}, "values": {"band_gap_eV": 2.15, "gap_type": "indirect", "valence_top_at": "Γ", "conduction_bottom_at": "M", "least_direct_gap_eV": 2.82, "least_direct_gap_at": "L", "numerical_error_eV": 0.06, "quasiparticle_weight_at_valence_top": 0.76, "quasiparticle_weight_at_conduction_bottom": 0.79, "gap_between_the_same_states_in_r²SCAN_eV": 1.48, "gap_between_the_same_states_with_bare_exchange_eV": 6.8, "band_gap_with_spin_orbit_eV": 2.13, "least_direct_gap_with_spin_orbit_eV": 2.79}, "ground_state": {"method": "r²SCAN+rVV10", "program": "dft", "energy_above_hull_meV_per_atom": 0, "band_gap_eV": 1.45, "magnetic_order": "none"}, "notes_on_the_results": {"notes": ["G₀W₀ starts from r²SCAN without rVV10, whose gap on this structure is 1.48 eV.", "On 144 k-points, with the screening and the empty bands cut off at 100 eV, G₀W₀'s gap is an unconverged 2.00 eV. Extrapolating the mesh, from 72 and 144 points, changes that by +0.02 eV. Extrapolating the basis, by runs with harder PAW files and cutoffs of up to 400 eV on a coarser mesh, and by a remainder that is fitted to higher cutoffs in small cells, changes it by +0.14 eV. The numerical error is about ±0.06 eV, mostly from the basis."]}, "run_times": {"this_property": ["G₀W₀@r²SCAN quasiparticle energies with their ground state, 4 runs (5 atoms): from 7 s (4 k-points, 303 bands, 100 eV screening cutoff) to 28 s (4 k-points, 1,205 bands, 260 eV screening cutoff) on 4 vCPUs (Intel Xeon), summing to 71 s.", "G₀W₀@r²SCAN quasiparticle energies with their ground state, 2 runs (5 atoms): 11 s (4 k-points, 2,281 bands, 400 eV screening cutoff) and 13 s (144 k-points, 303 bands, 100 eV screening cutoff) on 16 vCPUs (AMD EPYC).", "r²SCAN+rVV10 single point with band energies (5 atoms, 81 k-points, bands at 26 k-points): 4 s on 4 vCPUs (Intel Xeon 6975P-C).", "r²SCAN single point, 2 runs (5 atoms): 5 s (81 k-points) and 7 s (375 k-points) on 4 vCPUs (AMD EPYC).", "r²SCAN single point with band energies, 3 runs (5 atoms, 81 k-points): from 4 s (bands at 12 k-points) to 7 s (bands at 68 k-points) on 4 vCPUs (AMD EPYC), summing to 17 s.", "r²SCAN+SOC single point with band energies (5 atoms, 81 k-points, with a search for the band edges over many further k-points): 4 s on 16 vCPUs (Intel Xeon).", "Together these used 14 vCPU-minutes."]}}